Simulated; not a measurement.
{"formula": "CuC10N2H8Cl4", "space_group": "P-1", "property": "relaxed structure and formation energy", "method": {"name": "r²SCAN+rVV10", "program": "dft", "known_error": "On molecular and organic crystals with hydrogen in our tests, none with a Hubbard U, it put 14 formation energies 0.1 eV per atom below their measured enthalpies, and made volumes 5% too small, on average. Its competing phases and elements may have used any of our builds. Put on one zero, their energies agreed within 0.13 meV per atom in nine of ten, but about one magnetic run in fifty ended in another state."}, "notes": ["The hull is built from a list of measured and predicted phases of these elements, in the same method. Most of those were relaxed by a learned potential and then loosely by DFT, which in a few left the potential's cell as it was.", "In our tests the cohesive energies of 22 transition metals missed by 0.4 eV per atom on average, and a compound carries its elements' errors in proportion.", "The formation energy leaves out zero-point energy, which matters with so much hydrogen.", "The cohesive energy is relative to free atoms, and not to free molecules.", "An organic compound can lie far above the hull and still keep, since its bonds change only over high barriers.", "A label such as H1 counts that element's sites, in the structure's order.", "The formation energy is relative to N₂ molecules, H₂ molecules, fcc Cu, graphite and Cl₂ molecules.", "Our list of phases has no other structure of this formula, so none was compared.", "r²SCAN binds monovalent Cu in halides too weakly against divalent Cu and the metal, by 0.3 to 0.5 eV for each Cu atom in our tests against measurement. So it makes the real CuCl, CuBr and CuI unstable, and halides with less Cu too stable.", "Its gap is called direct or indirect in the zone of the magnetic cell, which is twice as large as the crystal's primitive cell and folds its bands.", "Without a U, the gap in r²SCAN+rVV10 of a compound with moments on an open d shell can be several times too narrow.", "r²SCAN+rVV10 can choose the wrong magnetic order, or give one to a crystal that really has none."], "values": {"formation_energy_eV_per_atom": -0.151, "energy_above_hull_meV_per_atom": 285, "cohesive_energy_eV_per_atom": 4.74, "band_gap_eV": 1.58, "gap_is_direct": false, "least_direct_gap_eV": 1.6, "density_g_per_cm3": 1.95, "volume_Å3_per_atom": 12.33, "magnetic_order": "antiferromagnetic", "kind_of_order_is_decided_in_this_method": true, "net_moment_μB_per_formula_unit": 0.0, "dimensions_of_bonding": 0, "is_polar": false, "nearest_neighbours_Å": {"H–C": 1.08, "N–C": 1.34, "C–C": 1.38, "C–Cl": 1.73, "N–Cu": 2.0, "Cu–Cl": 2.3}, "neighbours": {"N": "2 C at 1.34 Å (119° apart) and 1 Cu at 2.00 Å", "H1, H2, H3 and H4": "1 C at 1.08 Å", "Cu": "2 N at 2.00 Å (180° apart) and 4 Cl (2 at 2.30 and 2 at 2.93 Å) [CuN₂Cl₄ octahedron, uneven bonds]", "C1 and C5": "1 H at 1.08 Å and 2 C at 1.38 to 1.39 Å (C–C–C 118°)", "C2 and C3": "1 H at 1.08 Å, 1 N at 1.34 Å and 1 C at 1.38 Å (N–C–C 122 to 123°)", "C4": "2 C at 1.39 Å (120° apart) and 1 Cl at 1.73 Å", "Cl1": "1 C at 1.73 Å", "Cl2": "2 Cu at 2.30 and 2.93 Å (90° apart)"}, "shortest_distances_of_other_pairs_Å": {"Cu–C": 2.91, "Cu–Cu": 3.72}, "lowest_mixture_of_other_formulas": [{"formula": "NH4Cl", "space_group": "P-43m", "share_of_atoms": 0.48, "formation_energy_eV_per_atom": -0.706, "structure_is_from": "the Materials Project"}, {"formula": "C", "share_of_atoms": 0.4}, {"formula": "CuCl2", "space_group": "C2/m", "share_of_atoms": 0.12, "formation_energy_eV_per_atom": -0.804, "structure_is_from": "the Materials Project"}], "energy_above_that_mixture_meV_per_atom": 285}, "measured": ["Measured at 150 K: a = 3.787 Å, b = 7.549 Å, c = 11.992 Å, α = 74.20°, β = 88.43° and γ = 85.82° (Vitorica-Yrezabal et al., CrystEngComm, 2011; COD 7205677). The relaxed volume is 6.3% smaller. In the measured cell, the relaxed fractional coordinates put every atom but H within 0.13 Å of its measured place, and every H within 0.28 Å. A measured place of H is often rough, above all where it was found with X-rays, which hardly see H and put it too near the atom that it is bonded to.", "Measured: volume 13.16 Å³/atom (150 K, diffraction)."], "structure": {"cell": {"a": 3.723, "b": 7.632, "c": 11.417, "alpha": 72.32, "beta": 90.36, "gamma": 86.35}, "sites": [["N", "2i", 0.0177, 0.9039, 0.8555], ["H", "2i", 0.022, 0.4975, 0.2069], ["H", "2i", 0.1374, 0.3506, 0.0426], ["H", "2i", 0.1608, 0.1521, 0.7388], ["H", "2i", 0.2971, 0.0292, 0.5651], ["Cu", "1a", 0, 0, 0], ["C", "2i", 0.0266, 0.6461, 0.7775], ["C", "2i", 0.0376, 0.273, 0.1307], ["C", "2i", 0.1268, 0.0092, 0.7469], ["C", "2i", 0.1578, 0.7544, 0.6678], ["C", "2i", 0.2027, 0.9396, 0.6503], ["Cl", "2i", 0.2682, 0.6575, 0.5531], ["Cl", "2i", 0.4133, 0.7661, 0.1023]], "relaxed_in": "r²SCAN+rVV10", "before_relaxation": {"source": "a measured one from the Crystallography Open Database", "space_group": "P-1", "cell": {"a": 3.787, "b": 7.549, "c": 11.992, "alpha": 74.2, "beta": 88.43, "gamma": 85.82}, "sites": [["N", "2i", 0.031, 0.9014, 0.8578], ["H", "2i", 0.0236, 0.4782, 0.2165], ["H", "2i", 0.1187, 0.3491, 0.0622], ["H", "2i", 0.1708, 0.1332, 0.7472], ["H", "2i", 0.3046, 0.0136, 0.5887], ["Cu", "1a", 0, 0, 0], ["C", "2i", 0.025, 0.6464, 0.7754], ["C", "2i", 0.032, 0.2756, 0.1336], ["C", "2i", 0.142, 0.0064, 0.755], ["C", "2i", 0.157, 0.7554, 0.6704], ["C", "2i", 0.216, 0.9376, 0.6591], ["Cl", "2i", 0.2504, 0.6605, 0.5553], ["Cl", "2i", 0.408, 0.7673, 0.0915]]}}, "notes_on_the_results": {"notes": ["DFT reaches this structure both by itself and after a learned potential has taken the relaxation's first steps. No distortion of lower symmetry was looked for, except any that an order of spins or orbitals brings, so the crystal may be unstable against one.", "Its volume ends 6% smaller than in the measured structure from which it began. The calculation leaves out thermal and zero-point expansion.", "Through its 2 N and 4 Cl, Cu shares edges with 2 Cu. That count leaves out C.", "The strongest bonds, judged by their lengths, form separate CuC₁₀N₂H₈Cl₄ groups, and the shortest contact between those is H–H at 2.24 Å. Between atoms other than H it is Cu–Cl at 2.93 Å."]}, "run_times": {"relaxation_and_ground_state": ["The learned potential PET-MAD, first guess at the structure, which DFT may not use (25 atoms): 17 s on 4 vCPUs (AMD EPYC).", "r²SCAN+rVV10 single point, 20 runs: from 6 s (25 atoms, 30 k-points, spin-polarised) to 22 s (100 atoms, 8 k-points, spin-polarised, light settings) on 16 vCPUs, summing to 3.1 min.", "r²SCAN+rVV10 relaxation, 7 runs (spin-polarised): from 8 s (25 atoms, 36 k-points, 2 steps) to 51 s (50 atoms, 72 k-points, 2 steps) on 16 vCPUs, summing to 3.0 min.", "r²SCAN+rVV10 single point with band energies, 2 runs (50 atoms, 72 k-points, spin-polarised): 56 s (bands at 45 k-points) and 71 s (bands at 94 k-points) on 16 vCPUs (AMD EPYC).", "Together these used 2.2 vCPU-hours."]}}